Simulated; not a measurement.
{"formula": "Ni20Ga3B6", "space_group": "Fm-3m", "property": "dilute substitutional solute", "of": {"solute": "Te"}, "method": {"name": "r²SCAN supercell, relaxed in a fixed cell and corrected for its strain", "program": "dft", "known_error": "In pure non-magnetic metals, plain r²SCAN missed 22 measured heats of solution by 0.13 eV on average and up to 0.5, 32 changes of volume by 0.6 Å³ and up to 3.8, with transition metals' the worst, and 18 bindings with a vacancy by 0.07 eV and up to 0.2, and all three heats at saturation were 0.3 to 0.7 eV too high; no compound was checked."}, "notes": ["One atom of Te took the place of one of Ga or Ni or B in a supercell of 116 atoms that repeats every 10.4 Å, and the atoms were relaxed in the fixed cell. Each of five unlike sites was calculated.", "An element's sites are numbered in the order in which the structure lists them."], "structure": {"cell": {"a": 10.4}, "sites": [["Ni", "32f", 0.3822, 0.3822, 0.3822], ["Ni", "48h", 0, 0.1688, 0.1688], ["Ga", "4a", 0, 0, 0], ["Ga", "8c", 0.25, 0.25, 0.25], ["B", "24e", 0.2761, 0, 0]], "relaxed_in": "r²SCAN", "starting_structure": "a calculated one from the Materials Project"}, "values": {"replaces": "Ga", "site": ["Ga", "8c", 0.25, 0.25, 0.25], "heat_of_solution_from_its_element_eV": 0.54, "chemical_potential_of_the_replaced_atom_for_that_heat_from_its_element_eV": -1.01, "heat_of_solution_at_saturation_eV": 0.83, "change_of_volume_Å3_per_solute_atom": 6.2}, "ground_state": {"method": "r²SCAN", "program": "dft", "energy_above_hull_meV_per_atom": 0, "magnetic_order": "none"}, "notes_on_the_results": {"notes": ["Its heat of solution on Ga2 is 0.54 eV, counted from trigonal Te (space group P3_121). That is for the growth of the host that favours the solute most, with a chemical potential, counted from the element at 0 K, of −1.01 eV for Ga, in equilibrium with solid Ni₂₁Ga₂B₆ from the Materials Project and solid Ni₂B from the Materials Project. The heat would be 1.90 eV on Ga1, 3.12 eV on Ni2, 3.50 eV on B and 3.67 eV on Ni1, in the growth that favours each. So those differences needn't be site preferences. The Te prefers the site of Ga2 to that of Ni2 by 2.75 eV where the host is grown poorest in Ga or B, and the site of Ga2 to that of Ni2 by 2.06 eV where it is poorest in Ni. At saturation the heat on Ga2 is 0.83 eV, with chemical potentials, counted from the elements at 0 K, of −0.29 eV for Te and −1.01 eV for Ga, in equilibrium with solid Ni₂₁Ga₂B₆ from the Materials Project, solid Ni₂B from the Materials Project and solid Ni₅GaTe₂ (structure by analogy). That heat depends on how stable solid Ni₅GaTe₂ really is, for which only a predicted structure was used. The higher the heat at saturation, the less dissolves.", "With the Te on Ga2, relaxing moves the nearest atoms: 4 Ni by 0.04 Å outwards. The Te stays on the site, and as nearest neighbours has 16 Ni at 2.42 to 2.90 Å. By the cell's stress and the host's bulk modulus, each atom of Te would swell the crystal by 6.2 Å³, or 63% of a mean atom's volume. For the fixed cell's strain, 0.02 eV has been taken off its energy there. For a large misfit, larger cells changed the heats by up to 0.2 eV in our three tests, and may change them by more. This state has no moments, and no run started with one on the solute.", "On Ga1 the Te would change the volume by +6.6 Å³, and has 12 Ni at 2.52 Å and 6 B at 2.92 Å. On Ni2 it would change the volume by +12.5 Å³, and has 9 Ni at 2.35 to 2.58 Å, 2 B at 2.36 Å and 1 Ga at 2.78 Å. On B it would change the volume by +21.5 Å³, and has 8 Ni at 2.32 to 2.36 Å. On Ni1 it would change the volume by +13.2 Å³, and has 3 B at 2.47 Å, 9 Ni at 2.56 to 2.64 Å and 1 Ga at 2.66 Å.", "No site between the atoms was calculated. Each cell was relaxed again after the Te had been pushed 0.3 Å off its place, so that no symmetry could hold it. That gained no more than 0.02 eV. A lower form may still have been missed. Zero-point motion and the entropy of vibrations are left out."]}, "run_times": {"this_property": ["Choice of a supercell, 2 runs: 1 to 2 s each on 16 vCPUs (AMD EPYC).", "r²SCAN single point, 13 runs: from 11 s (29 atoms, 8×8×8 k-mesh) to 7.4 min (116 atoms, 3×3×3 k-mesh, spin-polarised) on 16 vCPUs, summing to 37 min.", "r²SCAN relaxation in a fixed cell, 15 runs (116 atoms, 3×3×3 k-mesh): from 31 s to 11 min (both of those: 4 steps) on 16 vCPUs, summing to 52 min.", "Together these used 24 vCPU-hours.", "Its runs, timed or not, include those on the perfect crystal, but not any shared ones behind its elements' energies and its competing phases."]}}